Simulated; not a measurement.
{"material": "amorphous SiO₂/largely crystalline HfO₂ with an oxide layer of 75% Al and 25% Ce", "family": "dipole layers between amorphous silica and largely crystalline hafnia", "design": {"dopant": "Al", "codopant": "Ce", "share": 25}, "added_cations_1e14_per_cm2": {"Al": 5.44, "Ce": 1.81}, "method": "Learned potentials made this structure. NEP89 quenched the two films, and PET-MAD relaxed them, and then, with every mass set to 25 u, melted the middle of the stack at 5000 K, held it at 3200 K for 4.5 ps, cooled it to 1400 K in 9 ps and then to 100 K, and relaxed it. r²SCAN at 500 eV (PAW, Γ point, dipole correction) then relaxed it for up to 12 steps, towards 0.12 eV/Å. Atoms tagged 0 stayed where the potentials put them, and those tagged 2 moved as one body. The undoped stacks' and crystalline oxides' values were calculated beforehand in the DFT code, with the same PAW files. A threshold shift is the vacuum step of a blank, which is the same stack with a layer of HfO₂, less this stack's.", "check_against_measurements": "This method missed its check: for six elements, differences between mean shifts were 0.32 V off, where 0.25 was allowed and predicting no change gives 0.44. That supports a large change's direction, and not its size. The other quantities are unchecked. Measured with Al alone, in other stacks: +40 mV for each 10¹⁴/cm² (Suarez-Segovia et al., IEEE Electron Device Letters), and +0.12 V for 0.56 nm of its oxide (Zheng et al., IEEE Transactions on Electron Devices, 2022). No measured shift was compared for Ce.", "limits": "There is no silicon channel, gate metal or fixed charge, and the layer was put at the interface by hand. The potentials have no explicit long-range electrostatics. PET-MAD's energies favour large dipoles more than r²SCAN's do, so it probably exaggerates differences between layers. The slab's free faces can set its gap. The melt's height is fixed by an assumed volume for each oxide, which the added thickness mostly repeats.", "note": "This is one small glass. Its step scatters from glass to glass by 0.6 to 1.2 V, depending on the layer, so only the mean of many is a prediction. A state's shares are as the DFT code divides it among the atoms, and another division would give other shares.", "zero_of_the_shifts": "The blank only adds HfO₂ to HfO₂, which should shift nothing, yet its vacuum step lies 0.26 ± 0.05 V from that of the stack with no layer, for an unknown cause. So the zero of these shifts is unsure by about that much, and those from the blank were mostly more negative than the measured ones. This layer's mean shift is negative from the blank and positive from the stack with no layer, so the calculation doesn't show which way it moves a threshold.", "threshold_shift_of_all_cells_V": {"mean": -0.021, "standard_error": 0.073, "cells": 122, "mean_from_the_stack_with_no_layer": 0.248}, "r2SCAN": {"vacuum_step_hafnia_less_silica_eV": -1.726, "slab_gap_eV": 1.875, "highest_filled_state_shares": {"Si": 0.01, "O": 0.93, "Hf": 0.03, "Al": 0.01, "Ce": 0.02}, "lowest_empty_state_shares": {"Si": 0.0, "O": 0.03, "Hf": 0.0, "Al": 0.0, "Ce": 0.96}, "threshold_shift_V": 1.105, "largest_force_left_eV_per_angstrom": 0.077, "dopants": {"Al": {"effective_coordination_number": 4.44, "oxygen_bond_angstrom": 1.808, "share_of_its_oxygens_on_Si": 0.3, "share_of_its_oxygens_on_Hf": 0.74}, "Ce": {"effective_coordination_number": 3.99, "oxygen_bond_angstrom": 2.135, "share_of_its_oxygens_on_Si": 0.1, "share_of_its_oxygens_on_Hf": 0.7}}, "Si_O_Si_bridges": 42, "oxygens_on_one_Si": 12, "O_O_bonds": 0}, "structure_from_the_learned_potentials": {"cell_angstrom": [10.5, 10.5, 29.0], "elements": "Si O O Si Si O O O O Si O O O Si O Si O Si O O O O Si O Si Si Si Si O O Si O O O Si Si Si Si O O O O Si O O O Si O O O O O O O O Si O O O O O O O O O Si O Si O Si O Si O O O Hf O O Hf O Hf Hf Hf O O Hf Hf O Hf O O O Hf O Hf O O O O O Hf Hf O O Hf O Hf O O O O O O Hf Hf O O Hf O O O O O Hf O Hf O O O Hf O Hf O O O Hf Hf O O Hf O O O O O O Al O Ce O O Al O Al O O Al O Al Ce O O Al O O", "tags": "011110101110101011011100011100110011010010000101001111111101111000100001212211212121211222211211112122212211112111122122121122222212211212112121111111111111111111111", "positions_angstrom": [[6.169, 8.598, 8.542], [3.774, 2.314, 12.263], [9.597, 3.136, 9.805], [9.179, 0.818, 11.805], [1.612, 10.167, 19.019], [3.147, 6.063, 6.782], [5.407, 4.771, 12.68], [7.966, 6.501, 6.039], [5.415, 8.538, 9.945], [8.243, 8.315, 12.214], [8.382, 2.219, 11.97], [3.481, 0.656, 8.202], [0.099, 0.264, 19.242], [1.668, 5.991, 7.473], [6.615, 8.233, 12.33], [1.436, 3.488, 6.173], [3.975, 1.274, 14.893], [3.42, 2.381, 13.832], [7.749, 8.847, 8.733], [3.08, 8.746, 15.191], [4.993, 1.243, 10.219], [2.593, 9.027, 10.042], [9.06, 3.06, 6.519], [9.16, 4.525, 7.164], [2.323, 1.757, 8.39], [8.815, 3.612, 11.178], [5.922, 4.764, 11.163], [1.387, 7.936, 9.79], [2.502, 4.258, 5.16], [5.231, 5.897, 5.382], [9.043, 8.057, 9.27], [10.475, 1.096, 12.78], [0.892, 1.212, 8.912], [1.892, 6.64, 8.952], [5.473, 7.717, 11.306], [0.54, 1.632, 14.198], [6.396, 6.218, 6.526], [2.644, 8.569, 11.631], [6.425, 4.864, 7.464], [9.197, 1.808, 7.552], [9.702, 4.674, 11.969], [5.918, 7.503, 7.382], [6.14, 3.351, 6.887], [2.119, 2.193, 6.838], [5.834, 2.175, 7.956], [2.814, 2.669, 9.656], [3.899, 4.96, 5.81], [4.048, 7.872, 12.036], [10.445, 3.09, 5.579], [4.702, 3.563, 6.138], [2.212, 9.683, 12.673], [4.222, 3.658, 14.591], [1.382, 7.501, 11.391], [0.051, 5.406, 14.635], [5.825, 6.282, 10.688], [4.075, 2.51, 10.676], [4.859, 3.874, 10.37], [9.327, 0.623, 10.179], [7.493, 2.953, 6.004], [5.823, 4.308, 16.765], [8.738, 7.716, 10.808], [0.056, 8.665, 9.224], [1.823, 2.587, 13.938], [9.209, 6.753, 8.37], [0.376, 6.528, 6.552], [5.028, 0.92, 8.621], [10.04, 2.462, 15.199], [9.854, 1.72, 9.035], [5.696, 10.062, 8.121], [9.309, 6.097, 6.922], [1.32, 4.409, 7.533], [4.555, 5.225, 13.959], [7.337, 10.128, 22.022], [2.535, 6.739, 17.338], [2.083, 2.392, 23.788], [5.588, 3.764, 22.312], [5.499, 0.907, 19.988], [4.189, 8.764, 18.096], [3.839, 6.347, 23.415], [1.924, 10.119, 17.429], [2.087, 3.762, 22.314], [4.065, 9.841, 16.538], [9.086, 9.014, 22.315], [5.61, 8.303, 20.25], [5.59, 5.202, 23.838], [7.12, 1.938, 19.867], [0.266, 7.232, 19.641], [7.336, 7.602, 21.831], [0.339, 6.349, 23.415], [0.334, 7.601, 21.83], [9.087, 7.643, 23.788], [0.536, 8.432, 15.17], [5.027, 2.502, 16.299], [5.589, 10.452, 23.838], [7.186, 5.344, 15.66], [2.042, 3.516, 20.01], [9.17, 3.34, 20.239], [8.242, 0.819, 18.698], [2.084, 7.642, 23.79], [1.617, 4.434, 16.494], [2.086, 9.013, 22.316], [7.339, 6.348, 23.414], [3.832, 7.601, 21.832], [3.93, 3.506, 18.058], [0.337, 1.099, 23.412], [0.337, 10.126, 22.024], [0.456, 2.258, 19.726], [5.6, 3.542, 20.088], [2.305, 1.0, 19.662], [7.433, 3.132, 18.309], [0.333, 2.35, 21.828], [4.398, 1.118, 17.598], [6.87, 1.846, 15.97], [8.897, 4.683, 18.689], [7.379, 7.55, 19.645], [9.087, 10.452, 23.838], [3.83, 2.35, 21.829], [8.591, 1.972, 16.927], [0.339, 4.878, 22.025], [2.088, 10.451, 23.839], [0.251, 5.505, 18.458], [5.584, 2.394, 23.784], [1.983, 8.914, 20.004], [3.792, 7.589, 19.598], [2.09, 5.2, 23.84], [3.838, 1.1, 23.413], [9.084, 2.394, 23.784], [3.837, 4.877, 22.025], [5.585, 7.643, 23.786], [9.087, 3.764, 22.312], [7.903, 4.814, 14.002], [7.338, 1.1, 23.411], [3.836, 10.126, 22.025], [4.361, 5.81, 18.986], [3.088, 5.834, 13.784], [5.586, 9.014, 22.314], [3.996, 2.101, 19.555], [7.333, 2.353, 21.828], [5.864, 9.506, 15.733], [2.362, 5.007, 18.369], [9.088, 5.202, 23.838], [9.017, 6.272, 20.026], [7.338, 4.879, 22.022], [9.36, 10.446, 16.657], [9.047, 8.82, 20.199], [8.886, 7.398, 13.354], [10.492, 4.112, 15.846], [10.489, 8.536, 18.032], [7.733, 8.878, 15.726], [2.07, 6.386, 19.951], [7.388, 4.266, 10.809], [5.592, 4.626, 18.54], [5.462, 6.126, 14.908], [9.316, 5.635, 13.377], [1.062, 0.35, 15.057], [8.564, 9.92, 12.401], [0.441, 9.592, 16.521], [7.044, 5.742, 18.649], [1.767, 9.431, 14.289], [1.9, 6.536, 15.408], [8.845, 4.285, 16.601], [7.681, 8.74, 18.06], [9.125, 9.744, 18.6], [8.147, 6.98, 16.126], [10.278, 2.807, 17.973]]}, "structure_after_r2SCAN": {"cell_angstrom": [10.5, 10.5, 29.0], "elements": "Si O O Si Si O O O O Si O O O Si O Si O Si O O O O Si O Si Si Si Si O O Si O O O Si Si Si Si O O O O Si O O O Si O O O O O O O O Si O O O O O O O O O Si O Si O Si O Si O O O Hf O O Hf O Hf Hf Hf O O Hf Hf O Hf O O O Hf O Hf O O O O O Hf Hf O O Hf O Hf O O O O O O Hf Hf O O Hf O O O O O Hf O Hf O O O Hf O Hf O O O Hf Hf O O Hf O O O O O O Al O Ce O O Al O Al O O Al O Al Ce O O Al O O", "tags": "011110101110101011011100011100110011010010000101001111111101111000100001212211212121211222211211112122212211112111122122121122222212211212112121111111111111111111111", "positions_angstrom": [[6.169, 8.598, 8.542], [3.77, 2.219, 12.281], [9.605, 3.129, 9.809], [9.197, 0.78, 11.81], [1.664, 9.967, 19.082], [3.147, 6.063, 6.782], [5.503, 4.622, 12.753], [7.966, 6.501, 6.039], [5.433, 8.48, 9.949], [8.245, 8.272, 12.222], [8.426, 2.194, 11.992], [3.481, 0.656, 8.202], [0.153, 0.063, 19.317], [1.668, 5.991, 7.473], [6.619, 8.199, 12.352], [1.436, 3.488, 6.173], [4.019, 1.111, 14.898], [3.456, 2.236, 13.86], [7.749, 8.847, 8.733], [3.112, 8.59, 15.225], [4.995, 1.216, 10.222], [2.579, 9.027, 10.07], [9.06, 3.06, 6.519], [9.16, 4.525, 7.164], [2.323, 1.757, 8.39], [8.832, 3.589, 11.188], [5.935, 4.7, 11.21], [1.385, 7.921, 9.807], [2.502, 4.258, 5.16], [5.231, 5.897, 5.382], [9.031, 8.044, 9.283], [10.48, 1.003, 12.821], [0.892, 1.212, 8.912], [1.892, 6.64, 8.952], [5.473, 7.688, 11.33], [0.571, 1.484, 14.244], [6.396, 6.218, 6.526], [2.639, 8.544, 11.648], [6.425, 4.864, 7.464], [9.197, 1.808, 7.552], [9.708, 4.659, 11.979], [5.918, 7.503, 7.382], [6.14, 3.351, 6.887], [2.119, 2.193, 6.838], [5.834, 2.175, 7.956], [2.816, 2.649, 9.671], [3.899, 4.96, 5.81], [4.052, 7.88, 12.056], [10.445, 3.09, 5.579], [4.702, 3.563, 6.138], [2.188, 9.616, 12.729], [4.264, 3.5, 14.63], [1.395, 7.462, 11.4], [0.083, 5.293, 14.65], [5.792, 6.225, 10.781], [4.067, 2.467, 10.699], [4.849, 3.834, 10.425], [9.337, 0.613, 10.182], [7.493, 2.953, 6.004], [5.896, 4.08, 16.816], [8.71, 7.664, 10.81], [0.045, 8.653, 9.268], [1.858, 2.436, 13.999], [9.209, 6.753, 8.37], [0.376, 6.528, 6.552], [5.028, 0.92, 8.621], [10.075, 2.316, 15.248], [9.854, 1.72, 9.035], [5.696, 10.062, 8.121], [9.309, 6.097, 6.922], [1.32, 4.409, 7.533], [4.604, 5.062, 14.0], [7.395, 9.908, 22.082], [2.598, 6.542, 17.382], [2.142, 2.172, 23.848], [5.646, 3.544, 22.373], [5.556, 0.729, 20.024], [4.212, 8.569, 18.162], [3.897, 6.127, 23.475], [1.963, 9.937, 17.484], [2.145, 3.542, 22.375], [4.081, 9.648, 16.617], [9.145, 8.794, 22.375], [5.669, 8.087, 20.3], [5.648, 4.982, 23.899], [7.183, 1.75, 19.919], [0.324, 7.032, 19.7], [7.394, 7.382, 21.891], [0.397, 6.129, 23.475], [0.392, 7.381, 21.891], [9.145, 7.423, 23.848], [0.583, 8.262, 15.222], [5.08, 2.301, 16.324], [5.647, 10.232, 23.898], [7.232, 5.178, 15.725], [2.097, 3.31, 20.06], [9.223, 3.142, 20.308], [8.295, 0.614, 18.767], [2.142, 7.422, 23.85], [1.628, 4.271, 16.522], [2.144, 8.793, 22.377], [7.397, 6.128, 23.474], [3.89, 7.381, 21.892], [3.97, 3.313, 18.089], [0.395, 0.879, 23.473], [0.395, 9.906, 22.085], [0.509, 2.054, 19.792], [5.655, 3.35, 20.124], [2.368, 0.792, 19.719], [7.514, 2.94, 18.364], [0.391, 2.13, 21.889], [4.435, 0.932, 17.63], [6.935, 1.622, 16.035], [8.965, 4.491, 18.753], [7.438, 7.345, 19.698], [9.145, 10.232, 23.899], [3.889, 2.13, 21.889], [8.655, 1.797, 16.988], [0.397, 4.658, 22.086], [2.146, 10.231, 23.899], [0.307, 5.326, 18.515], [5.643, 2.174, 23.844], [2.032, 8.711, 20.059], [3.847, 7.373, 19.658], [2.148, 4.98, 23.9], [3.896, 0.88, 23.473], [9.142, 2.174, 23.844], [3.896, 4.657, 22.085], [5.643, 7.423, 23.847], [9.146, 3.544, 22.373], [7.953, 4.73, 14.05], [7.396, 0.88, 23.472], [3.895, 9.906, 22.085], [4.419, 5.615, 19.013], [3.146, 5.678, 13.783], [5.645, 8.794, 22.374], [4.048, 1.907, 19.591], [7.391, 2.133, 21.888], [5.892, 9.327, 15.846], [2.405, 4.811, 18.401], [9.146, 4.982, 23.899], [9.074, 6.071, 20.092], [7.396, 4.659, 22.083], [9.415, 10.264, 16.728], [9.102, 8.618, 20.256], [8.889, 7.353, 13.372], [10.518, 3.984, 15.835], [10.542, 8.348, 18.089], [7.78, 8.744, 15.802], [2.127, 6.176, 20.003], [7.397, 4.222, 10.809], [5.644, 4.427, 18.577], [5.482, 5.935, 15.006], [9.338, 5.586, 13.408], [1.069, 0.195, 15.105], [8.569, 9.876, 12.379], [0.484, 9.396, 16.586], [7.098, 5.545, 18.695], [1.791, 9.283, 14.341], [1.958, 6.372, 15.438], [8.908, 4.129, 16.65], [7.751, 8.537, 18.112], [9.179, 9.548, 18.666], [8.166, 6.832, 16.155], [10.317, 2.622, 18.062]]}, "run_times": ["melt and quench of 2 cells with the learned potential PET-MAD, 64 runs (165 atoms): 2,062 to 5,563 s each on 4 vCPUs (AMD EPYC, Intel Xeon).", "r²SCAN relaxation, 128 runs (165 atoms): 349 to 7,947 s each on 16 vCPUs (AMD EPYC, Intel Xeon).", "HSE06 single point, 4 runs (165 atoms): 695 to 924 s each on 16 vCPUs (AMD EPYC)."]}